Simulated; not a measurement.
{"formula": "Cu2WS4", "space_group": "I-42m", "property": "point defect", "of": {"defect": "interstitial H"}, "method": {"name": "HSE06 supercell at one k-point, with the atoms held where r²SCAN+rVV10 left them after a search in PBEsol, and corrected for its size", "program": "VASP 6.6.1, with our DFT code for the band gap and the permittivities, and pydefect 0.10.1 for the correction"}, "notes": ["Charges from +1 to −1 were calculated, in a supercell of 56 atoms whose images lie 10.8 Å apart. There, at one mean-value k-point, away from Γ, VASP relaxed eleven defect structures with PBEsol, and then, with r²SCAN+rVV10, the best at each charge that the defect held. A relaxation stops, often at its first step in the second functional, once it is predicted to gain under 4 meV more in the first or 8 meV in the second, and that gain is counted. One that runs out of steps may have up to 50 meV left. The size correction (after Kumagai and Oba) uses a static permittivity of 5.0 to 7.5 by axis.", "Only its likeliest places were calculated, so a lower one may have been missed. Only the nearest neighbours are listed, so longer bonds may be left out.", "The remaining notes are on the crystal's structure and ground state.", "r²SCAN+rVV10 puts Cu's and Ag's filled d levels too high, so such a compound's gap is typically 0.6 to 1.1 eV too narrow, and can close."], "caution": "Some of these results are doubtful; see the notes after them.", "values": {"host_band_gap_eV": 2.33, "stable_charges": [1, 0, -1], "transition_levels": [{"charges": "+1/0", "above_valence_band_eV": 1.15, "below_conduction_band_eV": 1.18}, {"charges": "0/-1", "above_valence_band_eV": 2.28, "below_conduction_band_eV": 0.05}]}, "structure": {"cell": {"a": 5.393, "c": 10.119}, "sites": [["Cu", "4c", 0, 0.5, 0], ["W", "2a", 0, 0, 0], ["S", "8i", 0.239, 0.239, 0.1274]], "relaxed_in": "r²SCAN+rVV10", "starting_structure": "a measured one from the Crystallography Open Database"}, "ground_state": {"method": "r²SCAN+rVV10", "program": "our DFT code", "energy_above_hull_meV_per_atom": 39, "magnetic_order": "none"}, "repeats": [{"of": "the study of a defect in HSE06", "report": ["Our DFT code repeated one HSE06 run for each charge that counts, on the structure that was picked from VASP's runs, with its own PAW files. Counting from the valence-band top, it has (+1/0) at 1.16 eV (1.15 eV); (0/−1) at 2.23 eV (2.28 eV). VASP's values are in brackets. The gap, the step from the supercell's k-point to the true valence-band top and the permittivity weren't repeated. Our DFT code's orbitals weren't examined, so VASP's runs decide which states count."], "run_times": {"this_calculation": ["Our DFT code, HSE06 single point, 4 runs (1 k-point): from 61 s (57 atoms, charged cell) to 2.3 min (57 atoms, spin-polarised) on 16 vCPUs (AMD EPYC), summing to 5.6 min.", "pydefect, finite-size charge corrections, 2 runs: 2 s each on 4 vCPUs (AMD EPYC).", "Our DFT code, r²SCAN+rVV10 single point with band energies (7 atoms, 147 k-points, bands at 26 k-points): 9 s on 4 vCPUs (AMD EPYC).", "Together these used 91 vCPU-minutes."]}}], "notes_on_the_results": {"notes": ["VASP then ran HSE06 on three of the defect's structures and on the perfect cell, with the atoms held. Those are the states that were stable in r²SCAN or might become so, and the hybrid hasn't tested any other charge. The valence-band top is the perfect cell's highest level, moved by r²SCAN's step from its k-point to the true top, and the gap of 2.3 eV is HSE06's by our DFT code. These values leave out spin–orbit coupling, which narrows the ground state's gap by 0.02 eV.", "As the Fermi level rises through the gap, the defect's charge goes from +1 to 0, then −1. (+1/0) lies 1.15 eV above the valence-band top and 1.18 eV below the conduction-band bottom. (0/−1) lies 2.28 eV above the valence-band top and 0.05 eV below the conduction-band bottom.", "Counting from the valence-band top, the study from r²SCAN+rVV10's energies, in the same gap, has (+1/0) at 1.26 eV; (0/−1) at 2.05 eV.", "At a charge of +1, it has 1 S at 1.38 Å. At a charge of 0, with one unpaired electron and 73% of the atoms' spin on one W, it has 1 S at 1.37 Å. At a charge of −1, it has 1 W at 1.73 Å.", "The level (0/−1) lies so near the conduction-band bottom that the charge −1 may not be stable."], "on_the_method": {"known_error": "This sort of defect wasn't checked systematically, but donors' levels deeper than 0.1 eV were 0.3 eV from measured ones on average, and anion vacancies' 0.5 eV."}}, "run_times": {"this_property": ["Our DFT code, r²SCAN single point, 2 runs (7 atoms): 7 s (75 k-points) and 10 s (245 k-points) on 4 vCPUs (AMD EPYC).", "Our DFT code, r²SCAN single point with band energies, 3 runs (7 atoms, 75 k-points): from 9 s (bands at 12 k-points) to 14 s (bands at 63 k-points) on 4 vCPUs (AMD EPYC), summing to 34 s.", "Our DFT code, HSE06 single point with band energies (7 atoms, 75 k-points, bands at 5 k-points): 45 s on 16 vCPUs (AMD EPYC).", "Our DFT code, r²SCAN single point with band energies (7 atoms, 147 k-points, bands at 4 k-points): 9 s on 4 vCPUs (AMD EPYC).", "Our DFT code, r²SCAN DFPT Γ-point phonons, permittivity and Born charges with their ground state (7 atoms, 5×5×5 k-mesh, further k-points of its own for the field's response): 22 s on 16 vCPUs (AMD EPYC).", "pydefect, finite-size charge corrections, 13 runs: 2 to 3 s each on 4 vCPUs (AMD EPYC), summing to 29 s.", "Its runs, timed or not, include those on the perfect crystal, and the semilocal search for the defect's structures."]}}